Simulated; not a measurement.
{"conductor": "CoSi (B20)", "space_group": "P2_13 (198)", "shape": "a free-standing (100) film with both faces ending in Co and Si that, as cut, lies 1.32 Å above the next layer, of Co and Si", "atoms_in_the_bare_cut's_repeat": "Co6Si6", "nominal_thickness_nm_at_r²SCAN's_lattice": 0.66, "series": ["The (100) films of CoSi (B20) with both faces ending in Co and Si that, as cut, lies 1.32 Å above the next layer, of Co and Si", "Conductors' bare films of about 0.7 nm in thickness"], "about": "The ballistic conductance counts the channels that are open along the current, with the atoms at rest. It's the most that this perfect periodic structure could pass, with ideal contacts, and isn't a resistivity: a real line conducts far less once it's longer than a mean free path, and roughness can scatter its surface's states most.", "method": "Plane-wave PAW DFT in VASP, in r²SCAN, PBEsol and RPBE, at 450 eV, with the datasets Si and Co, about 15 Å of vacuum and no dipole correction. The structure is r²SCAN's, and in PBEsol and RPBE it's scaled evenly to that method's own bulk volume, without being relaxed again. The self-consistent run, which gives the work function, has a Gaussian smearing of 0.06 eV, and k-points that span 60 Å or more. In its fixed potential we took the bands and their slopes at 196 k-points in r²SCAN. Our own script then continued each level linearly across its cell of that mesh, found the chemical potential at 300 K, and averaged the number of open channels over the electrons' energies. The bulk's values are calculated likewise, along the same direction. The nominal thickness is that of a layer that holds the conductor's atoms at the bulk's mean volume for an atom. The excess energy is at 0 K, over as much of the bulk crystal as its atoms make. 1 fΩ m² is 10⁻¹⁵ Ω m², and one quantum is 77.5 µS.", "structure_found_by": "It's a flat cut through the crystal. It keeps r²SCAN's bulk lattice along its plane, in the shortest repeat. PBEsol relaxed all its atoms, both as cut and from a shaken start with no symmetry. The shaken one ended no lower, to within 5 meV, so r²SCAN then relaxed the other. Longer repeats and other packings weren't searched, so it needn't be the lowest form, and a real film might reconstruct or break up. r²SCAN's relaxation has 0.1 eV of smearing, and k-points that span 40 Å or more. With those it also tried a start with parallel moments and one with mixed signs. The cell is 0.373 eV lower with moments, so it was relaxed again with them, and the other methods start from those. Each method's final run also started from larger moments, whose state is taken, with no further relaxation, if it's over 3 meV lower. Another magnetic order may be lower still.", "tests": "Our sums gave free electrons' exact conductance within 1% in one, two and three dimensions, but they can miscount at a node or a small gap, usually upwards, unless the mesh there is very fine. Several metals' bulk conductances are within about 1% of those that a second code, our DFT code, gave by another method, and CoSi's and CuAl2's within 3%. A finer mesh moved most tested bulks' by at most about 1%. In seven films, of Cu, Ru, Mo, NiAl, MoP, CoSi and NbAs, a cutoff of 600 eV, 5 Å more vacuum, denser k-points or a finer mesh for the bands moved r²SCAN's conductance by at most 1.1%, its excess energy by 0.4% and its work function by 0.03 eV (0.7%). ", "lab_check": "The conductance hasn't been checked against measurements. The work functions missed our check, on 24 clean faces of ten elements, in films of 1.5 nm or more, against Derry, Kern and Worth's recommended values (as arXiv:1902.07811 quotes them). On average r²SCAN's were 0.28 eV (5.9%) off, PBEsol's 0.20 eV (4.2%) and RPBE's 0.41 eV (8.7%), mostly too low, where our mark was 5%. Their changes between faces were 38 to 43% off, against a mark of 35%, though about 89% had the right sign.", "doubts": ["Some of these results are doubtful; see the notes after them."], "results": {"r²SCAN": {"ballistic_conductance_along": {"[010]": {"in_quanta_of_2e2_over_h_per_nm_of_width": 2.48, "per_area_of_the_cross_section_per_fOhm_m2": 0.292, "the_bulk's_per_fOhm_m2": 0.0657, "over_the_bulk's": 4.45, "quanta_with_the_chemical_potential_shifted_by_eV": {"-0.2": 2.43, "-0.1": 2.44, "+0.1": 2.35, "+0.2": 1.98}, "percent_in_the_up_spin": 50, "conductivity_over_the_bulk's_if_all_states_had_one_lifetime": 6.49}, "[001]": {"in_quanta_of_2e2_over_h_per_nm_of_width": 2.73, "per_area_of_the_cross_section_per_fOhm_m2": 0.322, "the_bulk's_per_fOhm_m2": 0.0657, "over_the_bulk's": 4.9, "quanta_with_the_chemical_potential_shifted_by_eV": {"-0.2": 2.18, "-0.1": 2.53, "+0.1": 3.07, "+0.2": 3.88}, "percent_in_the_up_spin": 53, "conductivity_over_the_bulk's_if_all_states_had_one_lifetime": 7.69}}, "density_of_states_at_the_chemical_potential_per_eV_and_atom_of_the_conductor": 0.369, "the_bulk's_density_of_states": 0.141, "work_function_eV": 4.74, "excess_energy_eV_per_atom": 0.51, "excess_energy_per_nominal_surface_J_m2": 2.55, "moments_in_the_atoms'_spheres_muB": {"least": -0.03, "most": 1.31, "sum": 5.2}}, "PBEsol": {"lengths_scaled_by": 1.0007, "ballistic_conductance_along": {"[010]": {"in_quanta_of_2e2_over_h_per_nm_of_width": 3.25, "per_area_of_the_cross_section_per_fOhm_m2": 0.383, "the_bulk's_per_fOhm_m2": 0.0757, "over_the_bulk's": 5.06, "quanta_with_the_chemical_potential_shifted_by_eV": {"-0.2": 2.52, "-0.1": 2.97, "+0.1": 4.52, "+0.2": 4.9}, "percent_in_the_up_spin": 57, "conductivity_over_the_bulk's_if_all_states_had_one_lifetime": 4.58}, "[001]": {"in_quanta_of_2e2_over_h_per_nm_of_width": 4.02, "per_area_of_the_cross_section_per_fOhm_m2": 0.474, "the_bulk's_per_fOhm_m2": 0.0757, "over_the_bulk's": 6.26, "quanta_with_the_chemical_potential_shifted_by_eV": {"-0.2": 3.5, "-0.1": 3.88, "+0.1": 4.88, "+0.2": 5.82}, "percent_in_the_up_spin": 49, "conductivity_over_the_bulk's_if_all_states_had_one_lifetime": 5.59}}, "density_of_states_at_the_chemical_potential_per_eV_and_atom_of_the_conductor": 0.809, "the_bulk's_density_of_states": 0.159, "work_function_eV": 4.72, "excess_energy_eV_per_atom": 0.593, "excess_energy_per_nominal_surface_J_m2": 2.96, "moments_in_the_atoms'_spheres_muB": {"least": 0.0, "most": 0.19, "sum": 0.68}}, "RPBE": {"lengths_scaled_by": 1.0161, "ballistic_conductance_along": {"[010]": {"in_quanta_of_2e2_over_h_per_nm_of_width": 3.5, "per_area_of_the_cross_section_per_fOhm_m2": 0.405, "the_bulk's_per_fOhm_m2": 0.0754, "over_the_bulk's": 5.38, "quanta_with_the_chemical_potential_shifted_by_eV": {"-0.2": 3.78, "-0.1": 4.14, "+0.1": 2.86, "+0.2": 3.19}, "percent_in_the_up_spin": 83, "conductivity_over_the_bulk's_if_all_states_had_one_lifetime": 6.37}, "[001]": {"in_quanta_of_2e2_over_h_per_nm_of_width": 4.34, "per_area_of_the_cross_section_per_fOhm_m2": 0.503, "the_bulk's_per_fOhm_m2": 0.0754, "over_the_bulk's": 6.68, "quanta_with_the_chemical_potential_shifted_by_eV": {"-0.2": 3.48, "-0.1": 4.77, "+0.1": 3.38, "+0.2": 3.54}, "percent_in_the_up_spin": 69, "conductivity_over_the_bulk's_if_all_states_had_one_lifetime": 8.19}}, "density_of_states_at_the_chemical_potential_per_eV_and_atom_of_the_conductor": 0.69, "the_bulk's_density_of_states": 0.172, "work_function_eV": 4.57, "excess_energy_eV_per_atom": 0.473, "excess_energy_per_nominal_surface_J_m2": 2.29, "moments_in_the_atoms'_spheres_muB": {"least": -0.01, "most": 0.8, "sum": 2.48}}, "PBEsol+SOC": {"no_result": "It's magnetic in PBEsol, and we added spin–orbit coupling only where there are no moments."}}, "agreement_on_the_conductance_per_area": {"[010]": {"range_across_methods_as_percent_of_their_mean": 31, "it_is": "above the bulk's in every method"}, "[001]": {"range_across_methods_as_percent_of_their_mean": 42, "it_is": "above the bulk's in every method"}}, "inside_the_film": {"about": "In r²SCAN. The shares of the conductance along [010] weigh each state by its projections on the atoms' spheres, which favour d orbitals.", "layers": 12, "spacings_of_the_top_layers_in_the_bulk_and_here_A": [[0.047, 0.152], [1.277, 1.177], [0.047, -0.072]], "percent_of_the_conductance_by_layer_from_the_top": [["Si", 3.0], ["Co", 15.9], ["Co", 14.9], ["Si", 1.4], ["Si", 1.3], ["Co", 13.5], ["Co", 13.5], ["Si", 1.3], ["Si", 1.4], ["Co", 14.9], ["Co", 15.9], ["Si", 3.0]]}, "structure_in_r²SCAN": {"repeat_A": [[4.3833, 0.0, 0.0], [0.0, 4.3833, 0.0]], "currents'_directions": {"[010]": [1.0, 0.0, 0.0], "[001]": [0.0, 1.0, 0.0]}, "atoms_A": [["Si", 3.044, 4.953, 7.509], ["Co", 3.617, 2.761, 7.661], ["Co", 1.53, 3.742, 8.839], ["Si", 0.737, 1.497, 8.767], ["Si", 3.676, 3.693, 9.727], ["Co", 2.784, 1.54, 9.82], ["Co", 0.593, 5.035, 10.98], ["Si", 1.484, 2.881, 11.073], ["Si", 2.929, 5.078, 12.033], ["Co", 3.722, 2.833, 11.961], ["Co", 1.426, 3.814, 13.139], ["Si", 0.852, 1.622, 13.291]], "their_moments_muB": [-0.01, 1.31, 0.68, -0.03, -0.02, 0.65, 0.65, -0.02, -0.03, 0.68, 1.31, -0.01]}, "notes_on_the_results": {"doubts": ["It has moments in r²SCAN, unlike the bulk in these runs. r²SCAN tends to overestimate a metal's moments, so they may be too large or spurious.", "The methods differ by over half on the largest moment, which is part of their spread."]}, "run_times": ["r²SCAN relaxation of a bulk crystal, in VASP, 2 runs (8 atoms): 38 to 70 s each on 16 vCPUs (AMD EPYC).", "r²SCAN bands of a bulk crystal, in VASP (8 atoms): 986 s on 32 vCPUs (Intel Xeon).", "PBEsol relaxation of a bulk crystal, in VASP, 2 runs (8 atoms): 15 to 37 s each on 16 vCPUs (AMD EPYC).", "PBEsol bands of a bulk crystal, in VASP (8 atoms): 560 s on 32 vCPUs (AMD EPYC).", "RPBE relaxation of a bulk crystal, in VASP, 2 runs (8 atoms): 25 to 71 s each on 16 vCPUs (AMD EPYC).", "RPBE bands of a bulk crystal, in VASP (8 atoms): 476 s on 32 vCPUs (Intel Xeon).", "PBEsol bands with spin–orbit coupling of a bulk crystal, in VASP (8 atoms): 2,521 s on 32 vCPUs (AMD EPYC).", "PBEsol relaxation of a film, in VASP, 2 runs (12 atoms): 341 to 719 s each on 16 vCPUs (AMD EPYC, Intel Xeon).", "r²SCAN relaxation of a film, in VASP, 2 runs (12 atoms): 448 to 922 s each on 16 vCPUs (Intel Xeon).", "r²SCAN single point of a film, in VASP, 3 runs (12 atoms): 299 to 885 s each on 16 vCPUs (AMD EPYC, Intel Xeon).", "r²SCAN relaxation of a film, in VASP, which ended unfinished (12 atoms): 1,272 s on 16 vCPUs (AMD EPYC).", "r²SCAN bands of a film, in VASP (12 atoms): 4,545 s on 16 vCPUs (Intel Xeon).", "r²SCAN single point of a bulk crystal, in VASP (8 atoms): 175 s on 16 vCPUs (AMD EPYC).", "PBEsol bands of a film, in VASP (12 atoms): 1,055 s on 16 vCPUs (AMD EPYC).", "PBEsol single point of a film, in VASP (12 atoms): 454 s on 16 vCPUs (AMD EPYC).", "PBEsol single point of a bulk crystal, in VASP (8 atoms): 135 s on 16 vCPUs (Intel Xeon).", "RPBE bands of a film, in VASP (12 atoms): 1,176 s on 16 vCPUs (AMD EPYC).", "RPBE single point of a film, in VASP (12 atoms): 478 s on 16 vCPUs (Intel Xeon).", "RPBE single point of a bulk crystal, in VASP (8 atoms): 84 s on 16 vCPUs (AMD EPYC)."]}